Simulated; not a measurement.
{"formula": "C15H12Br2N2O3", "space_group": "Cc", "property": "point defect", "of": {"defect": "Br vacancy", "site_is_one_of": [["Br", "4a", 0.0904, 0.2657, 0.5631], ["Br", "4a", 0.1716, 0.4679, 0.027]]}, "method": {"name": "HSE06 supercell at one k-point, with the atoms held where r²SCAN+rVV10 left them after a search in PBEsol, and corrected for its size", "program": "VASP 6.6.1, with our DFT code for the band gap and the permittivities, and pydefect 0.10.1 for the correction", "known_error": "Seven anion vacancies' levels were 0.5 eV from measured ones on average."}, "notes": ["Charges from +3 to −1 were calculated, in a supercell of 136 atoms whose images lie 10.4 Å apart. There, at one mean-value k-point, away from Γ, VASP relaxed ten defect structures with PBEsol, and then, with r²SCAN+rVV10, the best at each charge that the defect held. A relaxation stops, often at its first step in the second functional, once it is predicted to gain under 4 meV more in the first or 8 meV in the second, and that gain is counted. One that runs out of steps may have up to 50 meV left. The size correction (after Kumagai and Oba) uses a static permittivity of 3.3 to 4.9 by axis.", "The remaining notes are on the crystal's structure and ground state.", "In a crystal of molecules, the gap in r²SCAN+rVV10 was typically 35 to 45% narrower than by G₀W₀ in our tests."], "caution": "Some of these results are doubtful; see the notes after them.", "structure": {"cell": {"a": 10.434, "b": 12.882, "c": 10.793, "beta": 94.83}, "sites": [["C", "4a", 0, 0.0243, 0], ["C", "4a", 0.0058, 0.1066, 0.0832], ["C", "4a", 0.0199, 0.2746, 0.2472], ["C", "4a", 0.1499, 0.3526, 0.8026], ["C", "4a", 0.159, 0.2643, 0.7308], ["C", "4a", 0.1933, 0.3483, 0.928], ["C", "4a", 0.2112, 0.1715, 0.7798], ["C", "4a", 0.2455, 0.2587, 0.981], ["C", "4a", 0.2547, 0.1694, 0.9079], ["C", "4a", 0.3034, 0.0744, 0.9658], ["C", "4a", 0.3543, 0.1817, 0.3686], ["C", "4a", 0.3984, 0.3662, 0.3418], ["C", "4a", 0.4019, 0.2815, 0.4232], ["C", "4a", 0.4452, 0.4626, 0.3792], ["C", "4a", 0.4552, 0.297, 0.5466], ["H", "4a", 0.0137, 0.3508, 0.2901], ["H", "4a", 0.0397, 0.0499, 0.531], ["H", "4a", 0.0529, 0.0959, 0.1754], ["H", "4a", 0.1205, 0.2526, 0.2431], ["H", "4a", 0.1064, 0.4226, 0.7625], ["H", "4a", 0.2531, 0.0299, 0.7626], ["H", "4a", 0.2774, 0.2542, 0.079], ["H", "4a", 0.3309, 0.0746, 0.0657], ["H", "4a", 0.3582, 0.3538, 0.2472], ["H", "4a", 0.3728, 0.1059, 0.5396], ["H", "4a", 0.4383, 0.4732, 0.8143], ["H", "4a", 0.4701, 0.2827, 0.8007], ["O", "4a", 0.2174, 0.0884, 0.7067], ["O", "4a", 0.3208, 0.1724, 0.2569], ["O", "4a", 0.4569, 0.2148, 0.6253], ["N", "4a", 0.3088, 0.0072, 0.397], ["N", "4a", 0.349, 0.0981, 0.4467], ["Br", "4a", 0.0904, 0.2657, 0.5631], ["Br", "4a", 0.1716, 0.4679, 0.027]], "relaxed_in": "r²SCAN+rVV10", "starting_structure": "a measured one from the Crystallography Open Database"}, "values": {"host_band_gap_eV": 3.19, "stable_charges": [0, -1], "transition_levels": [{"charges": "0/-1", "above_valence_band_eV": 2.8, "below_conduction_band_eV": 0.39}]}, "ground_state": {"method": "r²SCAN+rVV10", "program": "our DFT code", "energy_above_hull_meV_per_atom": 325, "magnetic_order": "none"}, "notes_on_the_results": {"notes": ["VASP then ran HSE06 on two of the defect's structures and on the perfect cell, with the atoms held. Those are the states that were stable in r²SCAN or might become so, and the hybrid hasn't tested any other charge. The valence-band top is the perfect cell's highest level, moved by r²SCAN's step from its k-point to the true top, and the gap of 3.2 eV is HSE06's by our DFT code.", "As the Fermi level rises through the gap, the defect's charge goes from 0 to −1. (0/−1) lies 2.80 eV above the valence-band top and 0.39 eV below the conduction-band bottom. No positive state was found to be stable in the gap.", "Counting from the valence-band top, the study from r²SCAN+rVV10's energies, in the same gap, has (0/−1) at 2.71 eV.", "At a charge of 0, with one unpaired electron and 76% of the atoms' spin on one C, its nearest C (at first 1.89 Å away) moves by under 0.05 Å on average. At a charge of −1, its nearest C (at first 1.89 Å away) moves about 0.25 Å inwards.", "It didn't settle on every site, so a lower one may have been missed.", "HSE06 often makes so wide a gap too narrow, by a few tenths of an eV or, in the widest, by over 2 eV, so levels may lie further from one edge or both than is given, and one just inside the true gap may be missed.", "The remaining notes are on the crystal's structure and ground state.", "Its volume ends 6% smaller than in the measured structure from which it began. The calculation leaves out thermal and zero-point expansion."]}, "run_times": {"this_property": ["Our DFT code, r²SCAN single point, 2 runs (68 atoms): 25 s (18 k-points) and 53 s (63 k-points) on 16 vCPUs (Intel Xeon).", "Our DFT code, r²SCAN single point with band energies, 3 runs (68 atoms): from 22 s (18 k-points, bands at 12 k-points) to 48 s (18 k-points, bands at 52 k-points) on 16 vCPUs (Intel Xeon), summing to 98 s.", "Our DFT code, HSE06 single point with band energies (68 atoms, 18 k-points, bands at 1 k-point): 4.3 min on 32 vCPUs (Intel Xeon).", "Our DFT code, r²SCAN DFPT Γ-point phonons, permittivity and Born charges with their ground state (68 atoms, 30 k-points, further k-points of its own for the field's response): 17 min on 16 vCPUs (Intel Xeon).", "pydefect, finite-size charge corrections, 9 runs: 2 to 5 s each on 4 vCPUs, summing to 25 s.", "Its runs, timed or not, include those on the perfect crystal, and the semilocal search for the defect's structures."]}}